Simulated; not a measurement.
{"formula": "CuSO4", "space_group": "Pnma", "property": "relaxed structure and formation energy", "method": {"name": "r²SCAN", "program": "dft", "known_error": "On oxides and halides in our tests, it missed measured formation enthalpies by 0.07 eV per atom and volumes by 1% on average. Its competing phases and elements may have used any of our builds. Put on one zero, their energies agreed within 0.13 meV per atom in nine of ten, but about one magnetic run in fifty ended in another state."}, "notes": ["A learned potential took the relaxation's first steps, and DFT finished it. No distortion of lower symmetry was looked for, except any that an order of spins or orbitals brings, so the crystal may be unstable against one.", "The hull is built from a list of measured and predicted phases of these elements, in the same method. Most of those were relaxed by a learned potential and then loosely by DFT, which in a few left the potential's cell as it was.", "In our tests the cohesive energies of 22 transition metals missed by 0.4 eV per atom on average, and a compound carries its elements' errors in proportion.", "A label such as O1 counts that element's sites, in the structure's order.", "The formation energy is relative to fcc Cu, orthorhombic S₈ and O₂ molecules.", "r²SCAN can choose the wrong magnetic order, or give one to a crystal that really has none."], "caution": "Some of these results are doubtful; see the notes after them.", "structure": {"cell": {"a": 8.386, "b": 6.665, "c": 4.877}, "sites": [["Cu", "4a", 0, 0, 0], ["S", "4c", 0.1837, 0.25, 0.4471], ["O", "4c", 0.1305, 0.25, 0.7305], ["O", "4c", 0.3661, 0.25, 0.4333], ["O", "8d", 0.1334, 0.0652, 0.3059]], "relaxed_in": "r²SCAN", "before_relaxation": {"source": "a measured one from the Crystallography Open Database", "space_group": "Pnma", "cell": {"a": 8.409, "b": 6.709, "c": 4.833}, "sites": [["Cu", "4a", 0, 0, 0], ["S", "4c", 0.1836, 0.25, 0.4498], ["O", "4c", 0.1293, 0.25, 0.7353], ["O", "4c", 0.3646, 0.25, 0.4385], ["O", "8d", 0.1328, 0.0674, 0.3083]]}}, "values": {"formation_energy_eV_per_atom": -1.219, "energy_above_hull_meV_per_atom": 0, "cohesive_energy_eV_per_atom": 4.25, "band_gap_eV": 1.15, "gap_is_direct": false, "least_direct_gap_eV": 1.28, "density_g_per_cm3": 3.89, "volume_Å3_per_atom": 11.36, "magnetic_order": "antiferromagnetic", "kind_of_order_is_decided_in_this_method": true, "net_moment_μB_per_formula_unit": 0.0, "dimensions_of_bonding": 3, "is_polar": false, "nearest_neighbours_Å": {"S–O": 1.45, "Cu–O": 1.91}, "neighbours": {"Cu": "6 O (2 at 1.91, 2 at 2.04 and 2 at 2.39 Å) [CuO₆ octahedron, uneven bonds, angles 77 to 103°]", "S": "4 O (1 at 1.45, 2 at 1.47 and 1 at 1.53 Å)", "O1": "1 S at 1.45 Å and 2 Cu at 2.39 Å", "O2": "1 S at 1.53 Å and 2 Cu at 2.04 Å", "O3": "1 S at 1.47 Å and 1 Cu at 1.91 Å (S–O–Cu 136°)"}, "shortest_distances_of_other_pairs_Å": {"Cu–Cu": 3.33}, "lowest_mixture_of_other_formulas": [{"formula": "CuS2O7", "space_group": "P-1", "share_of_atoms": 0.556, "formation_energy_eV_per_atom": -1.213, "structure_is_by_analogy": true}, {"formula": "Cu2O(SO4)", "space_group": "C2/m", "share_of_atoms": 0.444, "formation_energy_eV_per_atom": -1.089, "structure_is_from": "the Materials Project"}], "energy_above_that_mixture_meV_per_atom": -62}, "measured": ["Measured at an unlisted temperature: a = 8.409 Å, b = 6.709 Å and c = 4.833 Å (Wildner and Giester, Mineralogy and Petrology, 1988; COD 9009830). The relaxed volume is the same. In the measured cell, the relaxed fractional coordinates put every atom within 0.03 Å of its measured place.", "The measured enthalpy of formation is −1.332 eV per atom, at 298 K, taken here to be of the form with space group Pnma (quoted by DeKock, Bureau of Mines Information Circular 8910, 1982).", "The measured ordered moment of its Cu atoms is about 1 μB, by neutron diffraction (Almodovar et al., Journal de Physique, 1963). The order that was measured isn't listed here, so this moment says nothing for or against the calculated order.", "The measured Weiss temperature is −77.5 K (quoted by Domański et al., arXiv:2306.14163, 2023).", "The measured heat capacity is 16.48 J/(K·mol of atoms), at 298.15 K (assessed by DeKock, Bureau of Mines Information Circular 8910, 1982).", "The measured standard entropy is 18.25 J/(K·mol of atoms), at 298 K (assessed by Robie and Hemingway, U.S. Geological Survey Bulletin 2131, 1995).", "A measured enthalpy of formation is usually for about 298 K, and from the elements in their standard states. It includes zero-point motion and the heat that the compound and its elements take up from 0 K, which a calculated formation energy leaves out.", "An ordered moment that is measured by neutrons includes the orbital part, and in an antiferromagnet is lowered by zero-point fluctuations of the spins, while a calculated one is the spin within a sphere.", "Measured: cohesive energy 2385.2 kJ/mol (standard enthalpy of atomisation at 298 K).", "Measured: cohesive energy 2385.2 kJ/mol, or 4.1201 eV per atom (standard enthalpy of atomisation at 298 K).", "Measured: cohesive energy 2385.2 kJ/mol, or 4.1201 eV per atom (298.15 K, atomisation enthalpy at 298 K).", "Measured: density 3.89 g/cm³ (chalcocyanite, calculated from the cell, X-ray cell).", "Measured: density 3.902 g/cm³ (chalcocyanite, synthetic, from X-ray cell).", "Measured: formation enthalpy -769.86 kJ/mol (298 K).", "Measured: formation enthalpy -771.4 kJ/mol (298 K).", "Measured: formation enthalpy -184.36 kcal/mol (chalcocyanite).", "Measured: volume 11.36 Å³/atom (diffraction).", "Measured: volume 11.27 Å³/atom (100 K, diffraction).", "Measured: volume 11.30 Å³/atom (diffraction)."], "notes_on_the_results": {"notes": ["Through its 6 O, Cu shares edges with 2 Cu, and corners with 6 S. Through its 4 O, S shares corners with 6 Cu.", "Another structure of this formula, one from Alexandria in space group C2/c, lies 7 meV per atom above the crystal.", "The band gap is indirect, from a point near k = (0, 0, 0.43) to the zone-boundary point k = (0, 0.5, 0). The least direct gap lies at a point near k = (0.16, 0.18, 0). Here k is in the reciprocal axes of the conventional cell.", "Without a U, the gap in r²SCAN of a compound with moments on an open d shell can be several times too narrow."]}, "run_times": {"relaxation_and_ground_state": ["r²SCAN single point, 2 runs (24 atoms): 12 s (72 k-points, light settings) and 19 s (36 k-points, spin-polarised) on 4 vCPUs.", "r²SCAN single point, 22 runs (spin-polarised): from 7 s (24 atoms, 90 k-points, light settings) to 25 s (48 atoms, 48 k-points, light settings) on 16 vCPUs (AMD EPYC), summing to 5.6 min.", "r²SCAN relaxation, 2 runs (24 atoms, spin-polarised): 16 s (36 k-points, 7 steps) and 23 s (72 k-points, 9 steps) on 16 vCPUs (AMD EPYC).", "r²SCAN single point with band energies, 3 runs (24 atoms, 144 k-points, spin-polarised): from 17 s (bands at 9 k-points) to 32 s (bands at 96 k-points) on 16 vCPUs (AMD EPYC), summing to 69 s.", "Together these used 2.0 vCPU-hours."]}}